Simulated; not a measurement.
{"material": "amorphous C₃₇Si₃₂N₃₁ at 2.604 g/cm³", "family": "covalent amorphous films", "design": {"base": "Si", "second": "C", "second_percent": 37, "third": "N", "third_percent": 31, "fourth": null, "fourth_percent": 0, "packing": 86}, "nominal_atomic_percent": {"C": 37.0, "N": 31.0, "Si": 32.0}, "method": "Learned potentials (NEPs) cooled 6 melts of about 100 atoms (starting temperature 3900 to 4600 K) at 8.6 to 10 K/ps, at the design's density. Of several coolings of each, the amorphous one of lowest energy was annealed by the learned potential PET-MAD. The amorphous ones were 6 from NEP89. r²SCAN+rVV10 then relaxed each glass's atoms at 0 K. Springs hindered gas molecules from forming while it was hot, and where there is Si they also hinder any O from bonding to C or H. The density is an input. So fast a quench leaves far more dangling bonds than a real film has, and the composition may really crystallise or unmix. VASP then calculated the cells in r²SCAN+rVV10 at one k-point, without spin. A cell counts as relaxed if no force is over 0.15 eV/Å. A learned potential proposes how the ions follow a strain or a field, and directions in which it slides are pinned. That can leave one cell's modulus a fifth too high. The moduli are Voigt's averages, an upper bound. Neighbours are counted within 0.4 Å of the sum of their covalent radii but not across four-membered rings, and their means are over the atoms other than hydrogen. The mean bond length averages each kind of bond's median, and leaves out bonds to hydrogen. The formation energy is from the elements' crystals and molecules, whose runs had their own cutoff and k-meshes, with no correction. The electrons' responses are plain r²SCAN's. The spectrum is of independent electrons on a finer mesh, with the empty bands raised by HSE06's shift. The index is at 633 nm, from ε∞ in a finite field, with that spectrum's dispersion. A defect's absorption can pull a cell's index below √ε∞.", "check_against_measurements": {"summary": "Against measurements on deposited films, at their measured densities, this method's mean error, and its root-mean-square error in a change, were: Young's modulus 15% high and 31% (9 cases, and 4 with no value); index 31% high and 76% (10 cases, and 7 with no value); dielectric constant κ 4% low and 23% (13 cases, and 1 with no value). Over amorphous materials of all sorts, they were 1% high and 2% for 50 bond lengths, and 1% high and 13% for 53 coordination numbers. The index did no better than predicting no change. No formation energy or thermal conductivity was compared.", "properties": {"Young's modulus": {"bar": "missed, with an error in a change of 31%, against a bar of 22% and 143% for predicting no change", "least_change_taken_as_resolved": "37%"}, "dielectric constant κ": {"bar": "missed, with an error in a change of 23%, against a bar of 15% and 40% for predicting no change", "least_change_taken_as_resolved": "27%"}, "mean bond length": {"bar": "missed, with an error in a change of 2.7% among films, against a bar of 2% and 22% for predicting no change", "least_change_taken_as_resolved": "4%"}, "mean coordination number": {"bar": "missed, with an error in a change of 13% (15% among films), against a bar of 10% and 69% for predicting no change", "least_change_taken_as_resolved": "17%"}}, "failed": {"refractive index": "an error in a change of 76%, against a bar of 3.5% and 18% for predicting no change"}}, "density_g_per_cm3": {"mean": 2.604, "standard_error": 0.0, "cells": 6}, "youngs_modulus_gpa": {"mean": 216.621, "standard_error": 4.988, "cells": 6}, "mean_coordination": {"mean": 3.34, "standard_error": 0.012, "cells": 6}, "mean_bond_length_angstrom": {"mean": 1.704, "standard_error": 0.003, "cells": 6}, "formation_energy_ev_per_atom": {"mean": -0.261, "standard_error": 0.014, "cells": 6}, "pressure_gpa": {"mean": -3.019, "standard_error": 1.137, "cells": 6}, "reuss_lower_bound_on_youngs_modulus_gpa": 202.49, "neighbours": {"C": {"C": {"number": 2.072, "median_distance_angstrom": 1.425}, "N": {"number": 0.054, "median_distance_angstrom": 1.299}, "Si": {"number": 0.95, "median_distance_angstrom": 1.881}}, "N": {"C": {"number": 0.065, "median_distance_angstrom": 1.299}, "Si": {"number": 2.909, "median_distance_angstrom": 1.753}}, "Si": {"C": {"number": 1.099, "median_distance_angstrom": 1.881}, "N": {"number": 2.818, "median_distance_angstrom": 1.753}, "Si": {"number": 0.083, "median_distance_angstrom": 2.421}}}, "notes_on_the_results": {"remarks": ["Cell 1 gave no response to a field. Its gap in r²SCAN is under 0.25 eV, which is too narrow for a finite field.", "Cell 2 gave no response to a field. Its gap in r²SCAN is under 0.25 eV, which is too narrow for a finite field.", "Cell 3 gave no response to a field. Its gap in r²SCAN is under 0.25 eV, which is too narrow for a finite field.", "Cell 4 gave no response to a field. Its ε∞ was very uneven or far too large, as a level in the gap can make it, and is left out.", "HSE06's highest filled and lowest empty levels at Γ, which may be a defect's, lie 0.16, 0.23, 0.54, 0.78 eV apart in the cells. It puts the six levels on each side of the gap 0.64 eV further apart, on average, than r²SCAN does."]}, "run_times": ["melt and quenches on learned NEPs in LAMMPS, and an anneal on PET-MAD-S 1.6, 6 runs (97 to 103 atoms): 3,397 to 5,916 s each on 4 vCPUs (AMD EPYC).", "r²SCAN+rVV10 relaxation in VASP, 6 runs (97 to 103 atoms): 253 to 1,750 s each on 16 vCPUs (AMD EPYC, Intel Xeon).", "r²SCAN response to a field in VASP, with no result, 3 runs: 46 to 92 s each on 16 vCPUs (AMD EPYC, Intel Xeon).", "r²SCAN+rVV10 elastic constants in VASP, 6 runs (97 to 103 atoms): 630 to 2,008 s each on 16 vCPUs (AMD EPYC, Intel Xeon).", "HSE06 levels in VASP, 4 runs (97 to 103 atoms): 79 to 771 s each on 16 vCPUs (AMD EPYC, Intel Xeon).", "r²SCAN optical spectrum in VASP, 4 runs (97 to 103 atoms): 459 to 1,199 s each on 16 vCPUs (AMD EPYC).", "r²SCAN response to a field in VASP (103 atoms): 1,562 s on 16 vCPUs (Intel Xeon).", "a step, with no result: 12,574 s on 16 vCPUs (AMD EPYC).", "r²SCAN+rVV10 force constants in VASP (103 atoms): 668 s on 16 vCPUs (AMD EPYC)."]}